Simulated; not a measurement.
{"formula": "PbVO3Cl", "space_group": "Pnma", "property": "an insulator's quasiparticle gap, with spin–orbit coupling", "method": {"name": "G₀W₀ with spin–orbit coupling, starting from the crystal as relaxed in r²SCAN+rVV10", "program": "dft", "run_in": "G₀W₀ with spin–orbit coupling", "as_run": ["G₀W₀ from r²SCAN, by the DFT code, on the structure that r²SCAN+rVV10 relaxed in the DFT code, with the screening's full dependence on frequency and without phonons. Each band edge is then moved as spin–orbit coupling moves it in r²SCAN."], "by_quantity": ["band gap, least direct gap: G₀W₀ from r²SCAN, plus r²SCAN's shift by spin–orbit coupling"], "in_general": "One step of many-body perturbation theory corrects the band edges, usually r²SCAN's. With elements beyond Ni, each then moves as spin–orbit coupling moves it in r²SCAN. Excitons and phonons are left out. On 23 heavy-atom crystals it missed measured gaps by 0.2 eV on average and 0.9 at worst, mostly too wide. Beyond those, CsF's was 0.8 too narrow. Those tests extrapolated the basis, where this calculation takes the DFT code's correction for it, and their errors needn't hold where compact d or f levels form a band edge. The DFT code calculates the quasiparticle levels, and r²SCAN's with and without the coupling. Our own scripts extrapolate the first in k-points, apply the DFT code's correction for the incomplete basis, interpolate them onto the crystal's denser bands, and add the coupling's effect.", "caveats": ["No parameter was fitted to measurement, but r²SCAN is G₀W₀'s usual start here because it came nearest to measured gaps in tests, which may have included this crystal."]}, "notes": ["G₀W₀ from r²SCAN, by the DFT code, on the structure that r²SCAN+rVV10 relaxed in the DFT code, with the screening's full dependence on frequency and without phonons. Each band edge is then moved as spin–orbit coupling moves it in r²SCAN."], "caution": "Some of these results are doubtful; see the notes after them.", "values": {"band_gap_by_G₀W₀_plus_r²SCAN's_shift_by_spin–orbit_coupling_in_eV": 3.51, "least_direct_gap_by_G₀W₀_plus_r²SCAN's_shift_by_spin–orbit_coupling_in_eV": 3.71, "excess_of_the_least_direct_gap_over_the_band_gap_by_G₀W₀_plus_r²SCAN's_shift_by_spin–orbit_coupling_in_eV": 0.2}, "structure": {"cell": {"a": 10.026, "b": 5.247, "c": 7.093}, "sites": [["Pb", "4c", 0.1743, 0.25, 0.1051], ["V", "4c", 0.0287, 0.25, 0.5684], ["O", "4c", 0.1404, 0.25, 0.7313], ["O", "8d", 0.0894, 0.0061, 0.3875], ["Cl", "4c", 0.3951, 0.25, 0.4461]], "relaxed_in": "r²SCAN+rVV10", "starting_structure": "a measured one from the Crystallography Open Database"}, "notes_on_the_results": {"notes": ["Band gap in G₀W₀, with spin–orbit coupling: 3.51 eV, indirect, from the zone-boundary point k = (0, 0.5, 0.5) to the zone-boundary point k = (0.5, 0, 0.5). The least direct gap is 3.71 eV, at Γ. Here k is in the reciprocal axes of the conventional cell.", "Without the coupling the band gap is 3.54 eV, indirect, from the zone-boundary point k = (0, 0.5, 0.5) to the zone-boundary point k = (0.5, 0, 0.5). The least direct gap is 3.72 eV, at Γ. In r²SCAN+rVV10 the valence-band top lies elsewhere, at a point near k = (0.13, 0, 0). G₀W₀ puts the band there 0.09 eV below its own top. The steps and the error that follow are of that gap.", "In r²SCAN without rVV10, G₀W₀'s two edge states lie 2.30 eV apart. With bare exact exchange in place of r²SCAN's exchange and correlation they would lie 13.0 eV apart, so screening takes back 9.4 eV. The quasiparticles' weights Z are 0.76 at the top and 0.72 at the bottom.", "Convergence: 16 k-points, with the screening and the empty bands cut off at 100 eV, give an unconverged 3.85 eV between the final edge states. Extrapolating the mesh, from 8 and 16 points, changes that by −0.01 eV. The DFT code's own correction for the incomplete basis, taken from two further runs on that finer mesh, one without it and one with it and with the program's own choice of bands and screening cutoff, changes those states' separation by −0.31 eV. The numerical error is about ±0.25 eV, mostly from the basis. That error's share from the basis isn't measured for this crystal, but is taken as 40% of the correction, and at least 0.25 eV.", "The compact d levels of V converge very slowly with the basis in GW, so where they form a band edge, the gap rests on the DFT code's correction for that basis, and may be off by a few tenths of an eV. But its accuracy isn't established for V, where the error may be larger."], "on_the_method": {"caveats": ["The compact d levels of V converge very slowly with the basis in GW, so where they form a band edge, the gap rests on the DFT code's correction for that basis, and may be off by a few tenths of an eV. But its accuracy isn't established for V, where the error may be larger.", "The numerical error is about ±0.25 eV, mostly from the basis. That error's share from the basis isn't measured for this crystal, but is taken as 40% of the correction, and at least 0.25 eV."], "uncertainty_of_the_calculation": {"band gap": "0.25 eV"}}}, "run_times": {"this_calculation": ["G₀W₀@r²SCAN quasiparticle energies with their ground state (24 atoms, 8 k-points, 951 bands, 100 eV screening cutoff): 1.7 min on 4 vCPUs (Intel Xeon).", "G₀W₀@r²SCAN quasiparticle energies with their ground state (24 atoms, 16 k-points, 951 bands, 100 eV screening cutoff): 37 s on 16 vCPUs (AMD EPYC).", "G₀W₀@r²SCAN quasiparticle energies without the basis correction, with their ground state (24 atoms, 16 k-points, 951 bands, 100 eV screening cutoff): 96 s on 16 vCPUs (Intel Xeon).", "G₀W₀@r²SCAN quasiparticle energies with the basis correction, with their ground state (24 atoms, 16 k-points, 619 bands, 101 eV screening cutoff): 90 s on 16 vCPUs (Intel Xeon).", "r²SCAN+rVV10 single point with band energies, 2 runs (24 atoms, 36 k-points, bands at 2 k-points): 11 s each on 4 vCPUs (AMD EPYC).", "r²SCAN single point (24 atoms, 36 k-points): 14 s on 4 vCPUs (AMD EPYC).", "r²SCAN single point (24 atoms, 108 k-points): 11 s on 16 vCPUs (AMD EPYC).", "r²SCAN single point with band energies, 2 runs (24 atoms, 36 k-points): 13 s (bands at 46 k-points) and 15 s (bands at 64 k-points) on 16 vCPUs (AMD EPYC).", "r²SCAN single point with band energies, 2 runs (24 atoms, 36 k-points): 12 s (bands at 2 k-points) and 22 s (bands at 16 k-points) on 4 vCPUs (AMD EPYC).", "r²SCAN+SOC single point with band energies (24 atoms, 36 k-points, with a search for the band edges over many further k-points): 30 s on 16 vCPUs (Intel Xeon).", "Together these used 89 vCPU-minutes."]}}